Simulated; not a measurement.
{"formula": "CsCa(CO3)2", "space_group": "C2/c", "property": "band gap", "method": {"name": "HSE06, without phonons or spin–orbit coupling", "program": "dft", "known_error": "In our tests HSE06 and r²SCAN disagreed on which magnets are half-metals, as on Co₂MnSi and Co₂FeSi, and we have no test of one spin's gap against measurement."}, "notes": ["HSE06 exaggerates a metal's splitting of the spins, and can make a half-metal of one that really has no such gap, or no moments.", "The calculation keeps the crystal's symmetry, so it could miss a gap that needs orbitals or charges to order, or atoms to pair.", "The remaining notes are on the crystal's structure and ground state.", "r²SCAN can give a metal moments that are too large, or that the real one lacks, and can choose the wrong order."], "caution": "The crystal's structure or ground state is in some doubt; see the notes after the results.", "values": {"band_gap_eV": 0.0, "gap_of_one_spin_eV": 7.55, "sizes_of_the_largest_moments_within_atomic_spheres_μB": {"O": 0.16}}, "structure": {"cell": {"a": 9.235, "b": 9.951, "c": 7.57, "beta": 114.47}, "sites": [["Cs", "4e", 0, 0.1062, 0.25], ["Ca", "4e", 0, 0.6353, 0.25], ["C", "8f", 0.2161, 0.3874, 0.2328], ["O", "8f", 0.086, 0.3619, 0.0855], ["O", "8f", 0.1657, 0.1918, 0.7238], ["O", "8f", 0.225, 0.5089, 0.8354]], "relaxed_in": "r²SCAN", "starting_structure": "a calculated one from the Alexandria database"}, "ground_state": {"method": "r²SCAN", "program": "dft", "energy_above_hull_meV_per_atom": 65, "band_gap_eV": 0.0, "magnetic_order": "ferromagnetic", "kind_of_order_is_decided_in_this_method": false}, "notes_on_the_results": {"notes": ["The bands touch, cross or nearly do, so any gap is under 0.05 eV.", "The band edges aren't followed once the gap has closed, so how far the bands overlap or have crossed is unknown.", "It is a half-metal in HSE06: the majority spin has a gap of 7.55 eV, with the Fermi level about 1.4 eV above the gap's lower edge.", "In r²SCAN it is a half-metal too.", "The remaining notes are on the crystal's structure and ground state.", "The crystal's relaxation moved far from the starting structure.", "The magnetic order is undecided, since a rougher run with opposed spins, which are slight within the atomic spheres, ended near or below parallel spins and wasn't followed up.", "The crystal's carriers and moments are those of holes in its anions' p bands. A functional without exact exchange spreads such holes too far, and so can a hybrid on the same symmetric structure. A real crystal would probably trap them, on single anions or in bonds between two, and not be a magnetic metal."]}, "run_times": {"this_property": ["HSE06 single point with band energies (20 atoms, 48 k-points, bands at 10 k-points, spin-polarised): 74 s on 16 vCPUs (Intel Xeon)."]}}